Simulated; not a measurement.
{"formula": "BiAlSeCl4", "space_group": "I-4", "property": "Bader charges", "method": {"name": "r²SCAN+rVV10, with Bader's analysis of the density", "program": "our DFT code", "known_error": "In our tests on over 100 crystals, our DFT code's and VASP's mean charges of an element differed by 0.01 e in the median, and by about 0.3 e at most, in perchlorates, where our DFT code's match a calculation with all the electrons."}, "notes": ["A Bader charge is not an oxidation state: in a salt it's usually smaller, and in an alloy it also counts how the atoms share the space.", "Our own script averages the atoms' charges, and gives any maximum of the density on a bond between two like atoms of a non-metal or metalloid to those atoms.", "The values leave out spin–orbit coupling.", "The remaining notes are on the crystal's structure and ground state.", "Without spin–orbit coupling, the gap in r²SCAN+rVV10 of a compound of Pb, Bi or Po can be far wider than the real one, as it is in PbTe and Bi₂Te₃.", "With spin–orbit coupling a gap in r²SCAN+rVV10 is usually too narrow, so it needn't be nearer the real one than the gap without."], "structure": {"cell": {"a": 11.931, "c": 11.15}, "sites": [["Bi", "8g", 0.061, 0.1589, 0.1206], ["Al", "8g", 0.0721, 0.3025, 0.4629], ["Se", "8g", 0.0561, 0.1483, 0.8679], ["Cl", "8g", 0.0519, 0.1359, 0.3873], ["Cl", "8g", 0.0848, 0.6326, 0.5191], ["Cl", "8g", 0.1073, 0.6515, 0.1818], ["Cl", "8g", 0.1822, 0.2999, 0.6158]], "relaxed_in": "r²SCAN+rVV10", "starting_structure": "a measured one from the Crystallography Open Database"}, "values": {"mean_charges_e": {"Bi": 1.33, "Al": 2.46, "Se": -0.59, "Cl": -0.8}, "mean_basin_volumes_Å3": {"Bi": 23.8, "Al": 4.5, "Se": 32.7, "Cl": 32.9}}, "ground_state": {"method": "r²SCAN+rVV10", "program": "our DFT code", "energy_above_hull_meV_per_atom": 5, "magnetic_order": "none"}, "notes_on_the_results": {"notes": ["The basins leave out 3% of the cell, where the density is under 0.001 electrons per bohr³."]}, "run_times": {"this_property": ["Our DFT code, r²SCAN+rVV10 single point with Bader charges (28 atoms, 4×4×4 k-mesh): 27 s on 16 vCPUs (AMD EPYC)."]}}